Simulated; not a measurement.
{"formula": "Bi6Cu3S10I", "space_group": "Pnma", "property": "relaxed structure and ground state", "method": {"name": "r²SCAN+rVV10", "program": "dft", "spin_orbit_shift_from": {"band gap": "r²SCAN+rVV10+SOC", "formation energy": "r²SCAN+rVV10+SOC"}, "in_general": "The crystal is relaxed with density functional theory in a plane-wave PAW code, using r²SCAN+rVV10, with spin. That is r²SCAN, a meta-GGA functional, with the nonlocal rVV10 term for dispersion forces. DFT starts from a learned potential's guess (PET-MAD or PET-OMat) where that lies near the starting structure, and from the starting structure too where the guess goes far. A few collinear magnetic orders are tried wherever a moment survives, and the relaxation keeps the starting symmetry unless such an order lowers it. All this is at 0 K, for perfectly ordered crystals, without zero-point energy, spin–orbit coupling or a Hubbard U."}, "caution": "Some of these results are doubtful; see the notes after them.", "values": {"volume_Å3_per_atom": 23.65, "density_g_per_cm3": 6.64, "formation_energy_eV_per_atom": -0.404, "cohesive_energy_eV_per_atom": 3.4, "band_gap_eV": 0.78, "least_direct_gap_eV": 0.78, "formation_energy_with_spin_orbit_eV_per_atom": -0.32, "band_gap_with_spin_orbit_eV": 0.5, "magnetic_order": "none"}, "structure": {"cell": {"a": 17.445, "b": 3.979, "c": 27.255}, "sites": [["Bi", "4c", 0.0119, 0.25, 0.1478], ["Bi", "4c", 0.1329, 0.25, 0.7405], ["Bi", "4c", 0.2453, 0.25, 0.3452], ["Bi", "4c", 0.3375, 0.25, 0.0742], ["Bi", "4c", 0.4, 0.25, 0.5061], ["Bi", "4c", 0.4543, 0.25, 0.9367], ["Cu", "4c", 0.056, 0.25, 0.3121], ["Cu", "4c", 0.3175, 0.25, 0.6143], ["Cu", "4c", 0.3393, 0.25, 0.7509], ["S", "4c", 0.0302, 0.25, 0.9465], ["S", "4c", 0.0828, 0.25, 0.5122], ["S", "4c", 0.1357, 0.25, 0.0775], ["S", "4c", 0.1433, 0.25, 0.837], ["S", "4c", 0.1947, 0.25, 0.6356], ["S", "4c", 0.2409, 0.25, 0.2491], ["S", "4c", 0.3768, 0.25, 0.8313], ["S", "4c", 0.4001, 0.25, 0.6791], ["S", "4c", 0.4736, 0.25, 0.2516], ["S", "4c", 0.4769, 0.25, 0.1162], ["I", "4c", 0.251, 0.25, 0.9543]], "relaxed_in": "r²SCAN+rVV10", "starting_structure": "a measured one from the Crystallography Open Database", "before_relaxation": {"space_group": "Pnma", "cell": {"a": 17.476, "b": 4.008, "c": 27.391}, "sites": [["Bi", "4c", 0.0088, 0.25, 0.1457], ["Bi", "4c", 0.136, 0.25, 0.7421], ["Bi", "4c", 0.2433, 0.25, 0.345], ["Bi", "4c", 0.336, 0.25, 0.0738], ["Bi", "4c", 0.3998, 0.25, 0.5067], ["Bi", "4c", 0.4566, 0.25, 0.9375], ["Cu", "4c", 0.0509, 0.25, 0.3115], ["Cu", "4c", 0.3174, 0.25, 0.6191], ["Cu", "4c", 0.3503, 0.25, 0.7523], ["S", "4c", 0.0297, 0.25, 0.9464], ["S", "4c", 0.0836, 0.25, 0.5116], ["S", "4c", 0.1372, 0.25, 0.0764], ["S", "4c", 0.1425, 0.25, 0.8371], ["S", "4c", 0.1929, 0.25, 0.635], ["S", "4c", 0.24, 0.25, 0.2498], ["S", "4c", 0.3757, 0.25, 0.834], ["S", "4c", 0.4068, 0.25, 0.679], ["S", "4c", 0.4705, 0.25, 0.2522], ["S", "4c", 0.4746, 0.25, 0.1147], ["I", "4c", 0.2506, 0.25, 0.9546]]}}, "measured": ["Measured at an unlisted temperature: a = 17.476 Å, b = 4.008 Å and c = 27.391 Å (Liang et al., Journal of Solid State Chemistry, 2015; COD 1561613). The relaxed volume is 1.4% smaller. In the measured cell, the relaxed fractional coordinates put every atom within 0.20 Å of its measured place."], "notes_on_the_results": {"notes": ["Relaxed Bi₆Cu₃S₁₀I: space group Pnma, 80 atoms in the primitive cell, 23.65 Å³ per atom, 6.64 g/cm³", "Neighbours: Bi1 has 8 S (4 at 2.66 to 2.89 and 4 at 3.33 to 3.38 Å). Bi2 has 6 S at 2.64 to 3.05 Å [BiS₆ octahedron, uneven bonds, angles 79 to 110°]. Bi3 has 5 S (1 at 2.62, 2 at 2.79 and 2 at 2.94 Å), 3 Cu (1 at 3.42 and 2 at 3.57 Å) and 2 I at 3.58 Å. Bi4 has 5 S (2 at 2.66, 1 at 2.69 and 2 at 2.96 Å), 2 Cu at 3.53 Å and 1 I at 3.60 Å [1 more S at 3.52 Å]. Bi5 has 5 S (1 at 2.61, 2 at 2.84 and 2 at 2.85 Å), 1 Cu at 3.28 Å and 2 I at 3.59 Å. Bi6 has 6 S at 2.64 to 3.17 Å and 1 I at 3.58 Å. Cu1 and Cu3 have 4 S at 2.22 to 2.43 Å [CuS₄, with angles of 96 to 135°]. Cu2 has 4 S (1 at 2.22, 1 at 2.28 and 2 at 2.37 Å) and 1 Bi at 3.28 Å [CuS₄, with angles of 96, 114 and 116°]. S1 and S4 have 5 Bi (3 at 2.61 to 2.84 and 2 at 3.33 to 3.38 Å). S2 has 5 Bi (1 at 2.64, 2 at 2.94 and 2 at 2.96 Å). S3 has 2 Cu at 2.37 Å (114° apart) and 3 Bi (2 at 2.85 and 1 at 2.89 Å). S5 has 1 Cu at 2.22 Å and 3 Bi (2 at 2.66 and 1 at 3.05 Å). S6 has 2 Cu at 2.43 Å and 3 Bi (1 at 2.62 and 2 at 2.98 Å). S7 has 3 Cu (1 at 2.29 and 2 at 2.37 Å) and 3 Bi (2 at 2.94 and 1 at 3.17 Å). S8 has 2 Cu at 2.22 and 2.28 Å (112° apart) and 2 Bi at 2.66 Å. S9 and S10 have 1 Cu at 2.25 to 2.39 Å and 3 Bi at 2.69 to 2.82 Å. I has 6 Bi (3 at 3.58, 2 at 3.59 and 1 at 3.60 Å). The shortest Cu–Cu distance is 3.17 Å and Bi–Bi 3.98 Å.", "Formation energy: −0.404 eV per atom, from rhombohedral Bi (space group R-3m), fcc Cu (space group Fm-3m), orthorhombic S₈ (space group Fddd) and solid I₂ (space group Cmce).", "Magnetism: no moments survive from a start with parallel spins.", "Band gap (r²SCAN+rVV10): 0.78 eV, direct, at Γ.", "Band gap in r²SCAN+rVV10, with spin–orbit coupling: 0.50 eV, against 0.78 eV without it. The edges weren't searched for, so the gap with it may be narrower. With it the gap is direct, or nearly so. The gaps alone don't show whether the coupling has inverted the bands.", "In r²SCAN+rVV10 the coupling raises the formation energy by 0.084 eV per atom, to −0.320."], "on_the_method": {"caveats": ["The edges weren't searched for, so the gap with spin–orbit coupling may be narrower. With it the gap is direct, or nearly so."]}}, "run_times": {"this_calculation": ["The learned potential PET-MAD, first guess at the structure, which DFT may not use (80 atoms): 14 s on 4 vCPUs (AMD EPYC).", "r²SCAN+rVV10 single point, 3 runs (80 atoms): from 35 s (10 k-points) to 84 s (48 k-points) on 16 vCPUs (AMD EPYC), summing to 3.2 min.", "r²SCAN+rVV10 relaxation, 2 runs (80 atoms): 68 s (24 k-points, 2 steps) and 2.8 min (12 k-points, 10 steps) on 16 vCPUs.", "r²SCAN+rVV10 single point with band energies, 2 runs (80 atoms, 14 k-points): 41 s (bands at 4 k-points) and 4.3 min (bands at 36 k-points) on 16 vCPUs.", "r²SCAN+rVV10+SOC single point with band energies (80 atoms, 10 k-points, bands at 13 k-points): 4.4 min on 16 vCPUs (AMD EPYC).", "Together these used 4.4 vCPU-hours."]}}